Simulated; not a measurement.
{"formula": "Ca2SiO4", "space_group": "P2_1/c", "property": "orbital make-up of the electronic states", "method": {"name": "r²SCAN, with Löwdin's projections of the states", "program": "our DFT code", "known_error": "In our tests on 61 crystals, our DFT code and VASP agreed within 0.05 eV on a centre and 1 point on a share nine times in ten, but another choice of orbitals often changes a share by 10 to 60% of itself, and typically moves a centre by 0.1 eV, or by 0.3 for an early metal's d and 0.7 for a metal's p."}, "notes": ["Our DFT code projects the states on free atoms' orbitals, made orthogonal by Löwdin's method, and our own script averages over energy, so counts and shares are approximate.", "A shell's centre is the mean energy of the middle 80% of its filled states, over all its element's atoms, and its marks are the means around their 10% and 90% points. Its count includes its share of the bonds, so a formally empty shell has one too.", "What a shell has below the lowest energy that is counted, as in the 2s bands of N, O and F, is left out, so its count can be short.", "Energies are from the valence-band top, and states are counted down to −12 eV. A shell may have gaps between its marks, so its centre is a mean and needn't be a level. Weight in a distant band can pull a mark far out, and the centre too.", "The shares of the highest filled and the lowest empty state are means over any states that are degenerate with them. Those within 0.3 eV can differ, since a flatter band nearby can outweigh that state.", "The empty d shell of Ca is projected on for the shares, and not for the counts.", "The d shell of Ca is wide enough to take in part of the neighbours' states, so its weight in the filled states can be too high.", "The remaining notes are on the crystal's structure and ground state.", "A crystal with this formula and space group has been made, but this one began from another, predicted structure, and needn't have the same arrangement of atoms.", "The gap in r²SCAN is typically 20 to 30% too narrow, by our tests."], "caution": "Some of these results are doubtful; see the notes after them.", "values": {"filled_shells": {"Si 3p": {"electrons_per_atom": 0.9, "centre_eV": -3.31, "lower_mark_eV": -3.6, "upper_mark_eV": -2.2}, "O 2p": {"electrons_per_atom": 5.3, "centre_eV": -1.73, "lower_mark_eV": -3.9, "upper_mark_eV": -0.3}}, "shares_within_0.3_eV_of_the_valence_band_top_percent": {"O 2p": 95, "Ca 3d": 3, "the rest": 2}, "shares_within_0.3_eV_of_the_conduction_band_bottom_percent": {"Ca 3d": 10, "O 2p": 3, "Si 3p": 1, "the rest": 86}, "shares_of_the_highest_filled_state_percent": {"O 2p": 95, "Ca 3d": 3, "the rest": 1}, "shares_of_the_lowest_empty_state_percent": {"Ca 3d": 8, "O 2p": 1, "Si 3p": 1, "the rest": 90}}, "structure": {"cell": {"a": 5.721, "b": 8.221, "c": 9.109, "beta": 118.4}, "sites": [["Ca", "4e", 0.0832, 0.1573, 0.3729], ["Ca", "4e", 0.3524, 0.0124, 0.1357], ["Si", "4e", 0.2573, 0.694, 0.9625], ["O", "4e", 0.0152, 0.6802, 0.4344], ["O", "4e", 0.1691, 0.6037, 0.7863], ["O", "4e", 0.2877, 0.5611, 0.1034], ["O", "4e", 0.4759, 0.1936, 0.9771]], "relaxed_in": "r²SCAN", "starting_structure": "a calculated one from the Materials Project"}, "ground_state": {"method": "r²SCAN", "program": "our DFT code", "energy_above_hull_meV_per_atom": 7, "magnetic_order": "none"}, "notes_on_the_results": {"notes": ["The rest of the states lies in shells that aren't named, such as most elements' outer s, or in no orbital, as between the atoms. At the conduction-band bottom it is so large that the named shells are a poor description. Most metals' empty p shells aren't projected on, so their neighbours' counts and shares take in part of that weight.", "The remaining notes are on the crystal's structure and ground state.", "The crystal lies 7 meV per atom above another structure of this formula, a measured one (COD 9014595) in space group Pnma."]}, "run_times": {"this_property": ["Our DFT code, r²SCAN single point with density of states, 2 runs (28 atoms, 45 k-points, 490-point k-mesh for the density of states): 55 to 85 s each on 16 vCPUs.", "Of these, the runs added for the analysis of the shells (methods run: r²SCAN) used 23 vCPU-minutes.", "Of these, the runs added for the analysis of the band edges (methods run: r²SCAN) used 15 vCPU-minutes.", "A calculation may also rest on runs that weren't added for it."]}}